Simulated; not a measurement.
{"formula": "Hf4GeC2As", "space_group": "P-6m2", "property": "electric field gradients and quadrupole couplings", "method": {"name": "r²SCAN", "program": "dft", "known_error": "In our tests on 74 crystals, 83 quadrupole couplings of various elements lay typically 10% from the measured ones, and within 25% four times in five, though small ones can be far off."}, "notes": ["The gradients are for atoms at rest. Vzz is the tensor's principal value of largest size. A coupling is the size of eQVzz/h, for the isotope's tabulated quadrupole moment Q (Stone, IAEA, INDC(NDS)-0833, 2021). A site's number counts its element's sites in the structure's order.", "Spin–orbit coupling is left out, which can move the gradients at and beside Hf. In our tests it moved some heavy elements' by next to nothing, and Bi's in Bi₂Se₃ by over half."], "caution": "Some of these results are doubtful; see the notes after them.", "structure": {"cell": {"a": 3.37, "c": 12.878}, "sites": [["Hf", "2g", 0, 0, 0.3538], ["Hf", "2h", "1/3", "2/3", 0.1618], ["Ge", "1a", 0, 0, 0], ["C", "2i", "2/3", "1/3", 0.2572], ["As", "1d", "1/3", "2/3", 0.5]], "relaxed_in": "r²SCAN", "starting_structure": "a calculated one from the Open Quantum Materials Database"}, "values": {"sites": {"Hf1": {"Vzz_1e21_V_per_m2": -1.42, "asymmetry": 0.0, "isotope": "177Hf", "quadrupole_coupling_size_MHz": 116, "highest_NQR_line_MHz": 24.8}, "Hf2": {"Vzz_1e21_V_per_m2": 1.56, "asymmetry": 0.0, "isotope": "177Hf", "quadrupole_coupling_size_MHz": 127, "highest_NQR_line_MHz": 27.3}, "Ge": {"Vzz_1e21_V_per_m2": -20.9, "asymmetry": 0.0, "isotope": "73Ge", "quadrupole_coupling_size_MHz": 99.2, "highest_NQR_line_MHz": 16.5}, "C": {"Vzz_1e21_V_per_m2": 0.1, "asymmetry": 0.0}, "As": {"Vzz_1e21_V_per_m2": -1.84, "asymmetry": 0.0, "Vzz_axis": "along c", "isotope": "75As", "quadrupole_coupling_size_MHz": 13.8, "highest_NQR_line_MHz": 6.92}}}, "ground_state": {"method": "r²SCAN", "program": "dft", "energy_above_hull_meV_per_atom": 38, "magnetic_order": "none"}, "notes_on_the_results": {"notes": ["By Löwdin's projections, As's p orbital along the axis of Vzz holds 1.32 electrons, and the two across it 1.25 each on average. These counts move charge from anions to cations, so they compare only between sites with like neighbours, and to about 0.03 electron. In our tests an imbalance of under 0.2 electron followed the gradient poorly.", "At Hf1, Hf2, Ge and C, a coarser mesh of k-points may change the gradient by up to a quarter, or by 0.04 × 10²¹ V/m² where it is small."]}, "run_times": {"this_property": ["r²SCAN single point with electric field gradients (8 atoms, 4,032 k-points): 30 s on 16 vCPUs (AMD EPYC).", "r²SCAN single point with electric field gradients (8 atoms, 1,805 k-points): 48 s on 4 vCPUs (AMD EPYC).", "r²SCAN single point (8 atoms, 900 k-points): 40 s on 4 vCPUs (AMD EPYC).", "Together these used 14 vCPU-minutes."]}}